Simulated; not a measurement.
{"formula": "Y2Ni3RuGe4", "space_group": "P-4m2", "property": "Bader charges", "method": {"name": "r²SCAN, with Bader's analysis of the density", "program": "our DFT code", "known_error": "In our tests on over 100 crystals, our DFT code's and VASP's mean charges of an element differed by 0.01 e in the median, and by about 0.3 e at most, in perchlorates, where our DFT code's match a calculation with all the electrons."}, "notes": ["Sites are numbered by element in the order of the structure's list, and are given only where an element's atoms differ by 0.05 e or more.", "A Bader charge is not an oxidation state: in a salt it's usually smaller, and in an alloy it also counts how the atoms share the space.", "Our own script averages the atoms' charges, and gives any maximum of the density on a bond between two like atoms of a non-metal or metalloid to those atoms.", "Electrons between the atoms, as in an electride, count as an atom's unless the density has a maximum there."], "structure": {"cell": {"a": 4.046, "c": 9.831}, "sites": [["Y", "2g", 0, 0.5, 0.258], ["Ni", "1a", 0, 0, 0], ["Ni", "2g", 0, 0.5, 0.6249], ["Ru", "1b", 0.5, 0.5, 0], ["Ge", "1c", 0.5, 0.5, 0.5], ["Ge", "1d", 0, 0, 0.5], ["Ge", "2g", 0, 0.5, 0.8634]], "relaxed_in": "r²SCAN", "starting_structure": "a calculated one from the Alexandria database"}, "values": {"mean_charges_e": {"Y": 1.75, "Ni": -0.53, "Ru": -0.66, "Ge": -0.31}, "charges_of_unlike_sites_e": {"Ni1": -0.27, "Ni2": -0.66, "Ge1": -0.26, "Ge2": -0.25, "Ge3": -0.37}, "mean_basin_volumes_Å3": {"Y": 14.9, "Ni": 14.5, "Ru": 19.1, "Ge": 17.1}}, "ground_state": {"method": "r²SCAN", "program": "our DFT code", "energy_above_hull_meV_per_atom": 0, "magnetic_order": "none"}, "run_times": {"this_property": ["Our DFT code, r²SCAN single point with Bader charges (10 atoms, 576 k-points): 57 s on 4 vCPUs (AMD EPYC)."]}}